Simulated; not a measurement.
{"formula": "Cs2KHfOF5", "space_group": "I4mm", "property": "relaxed structure and formation energy", "method": {"name": "r²SCAN", "program": "dft", "known_error": "On oxides and halides in our tests, it missed measured formation enthalpies by 0.07 eV per atom and volumes by 1% on average. Its competing phases and elements may have used any of our builds. Put on one zero, their energies agreed within 0.13 meV per atom in nine of ten, but about one magnetic run in fifty ended in another state."}, "notes": ["A learned potential took the relaxation's first steps, and DFT finished it. No distortion of lower symmetry was looked for, except any that an order of spins or orbitals brings, so the crystal may be unstable against one.", "The values with spin–orbit coupling rest on a further run, with no atom moved. All the others leave it out.", "The hull is built from a list of measured and predicted phases of these elements, in the same method. Most of those were relaxed by a learned potential and then loosely by DFT, which in a few left the potential's cell as it was.", "In our tests the cohesive energies of 22 transition metals missed by 0.4 eV per atom on average, and a compound carries its elements' errors in proportion.", "A label such as F1 counts that element's sites, in the structure's order.", "Our list of phases has no other structure of this formula, so none was compared.", "The gap of a halide in r²SCAN is typically 25 to 35% too narrow, by our tests."], "structure": {"cell": {"a": 6.53, "c": 9.342}, "sites": [["Cs", "4b", 0, 0.5, 0], ["K", "2a", 0, 0, 0.2427], ["Hf", "2a", 0, 0, 0.7622], ["O", "2a", 0, 0, 0.9621], ["F", "2a", 0, 0, 0.527], ["F", "8c", 0.2205, 0.2205, 0.7379]], "relaxed_in": "r²SCAN", "before_relaxation": {"source": "a calculated one from the Alexandria database", "space_group": "I4mm", "cell": {"a": 6.617, "c": 9.492}, "sites": [["Cs", "4b", 0, 0.5, 0], ["K", "2a", 0, 0, 0.2408], ["Hf", "2a", 0, 0, 0.7622], ["O", "2a", 0, 0, 0.9604], ["F", "2a", 0, 0, 0.5287], ["F", "8c", 0.2188, 0.2188, 0.7388]]}}, "values": {"formation_energy_eV_per_atom": -3.397, "energy_above_hull_meV_per_atom": 4, "cohesive_energy_eV_per_atom": 4.98, "band_gap_eV": 5.49, "gap_is_direct": true, "least_direct_gap_eV": 5.49, "density_g_per_cm3": 4.96, "volume_Å3_per_atom": 19.92, "magnetic_order": "none", "formation_energy_with_spin_orbit_eV_per_atom": -3.395, "band_gap_with_spin_orbit_eV": 5.46, "least_direct_gap_with_spin_orbit_eV": 5.46, "dimensions_of_bonding": 3, "is_polar": true, "nearest_neighbours_Å": {"Hf–O": 1.87, "Hf–F": 2.05, "K–F": 2.58, "Cs–F": 3.22}, "neighbours": {"Cs": "10 F (4 at 3.22, 2 at 3.27 and 4 at 3.38 Å) and 2 O at 3.28 Å [CsF₁₀O₂ cuboctahedron]", "K": "5 F (4 at 2.58 and 1 at 2.66 Å) and 1 O at 2.62 Å [KF₅O octahedron]", "Hf": "1 O at 1.87 Å and 5 F (4 at 2.05 and 1 at 2.20 Å) [HfOF₅ octahedron, uneven bonds, angles 84 to 96°]", "O": "1 Hf at 1.87 Å, 1 K at 2.62 Å and 4 Cs at 3.28 Å", "F1": "1 Hf at 2.20 Å, 1 K at 2.66 Å and 4 Cs at 3.27 Å", "F2": "1 Hf at 2.05 Å, 1 K at 2.58 Å and 4 Cs (2 at 3.22 and 2 at 3.38 Å)"}, "shortest_distances_of_other_pairs_Å": {"Cs–Hf": 3.95, "Cs–K": 3.98}, "lowest_mixture_of_other_formulas": [{"formula": "Cs2HfF6", "space_group": "P-3m1", "share_of_atoms": 0.45, "formation_energy_eV_per_atom": -3.718, "structure_is_from": "the Materials Project"}, {"formula": "CsF", "space_group": "Fm-3m", "share_of_atoms": 0.2, "formation_energy_eV_per_atom": -2.856, "structure_is_from": "the Materials Project"}, {"formula": "KF", "space_group": "Fm-3m", "share_of_atoms": 0.2, "formation_energy_eV_per_atom": -2.929, "structure_is_from": "the Materials Project"}, {"formula": "HfO2", "space_group": "P2_1/c", "share_of_atoms": 0.15, "formation_energy_eV_per_atom": -3.802, "structure_is_from": "the Materials Project"}], "energy_above_that_mixture_meV_per_atom": 4}, "notes_on_the_results": {"notes": ["The formation energy is relative to bcc Cs, bcc K, hcp Hf, O₂ molecules and F₂ molecules.", "No moments survive from a start with parallel spins.", "The band gap is direct, at Γ."]}, "run_times": {"relaxation_and_ground_state": ["The learned potential PET-MAD, first guess at the structure, which DFT may not use (10 atoms): 12 s on 4 vCPUs (AMD EPYC).", "r²SCAN single point, 3 runs (10 atoms): from 8 s (3×3×3 k-mesh) to 18 s (200 k-points) on 4 vCPUs (Intel Xeon), summing to 43 s.", "r²SCAN relaxation (10 atoms, 75 k-points, 5 steps): 21 s on 4 vCPUs (Intel Xeon).", "r²SCAN single point with band energies, 2 runs (10 atoms, 75 k-points): 12 s (bands at 4 k-points) and 24 s (bands at 59 k-points) on 4 vCPUs (Intel Xeon).", "r²SCAN+SOC single point with band energies (10 atoms, 3×3×3 k-mesh, bands at 9 k-points): 24 s on 4 vCPUs (Intel Xeon).", "Together these used 9.1 vCPU-minutes."]}}